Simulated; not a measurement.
{"series": "dissociative adsorption, as the face changes (reaction: SiHCl₃(g) → SiCl₃* + H*; crystal: Ge; cover of the other sites: H)", "what_changes": "the face", "about": "These values are gathered from the members' own records, and the series may have further members that aren't given here. A pair of members is compared in the methods that have both. The methods disagree on it if two put it in opposite orders, each by more than any stated margin, and it's otherwise too close to tell if one is within that margin. Signs are counted likewise. A percentage is null where the mean size is within the margin. Agreement between methods doesn't show that they're right.", "quantities": [{"quantity": "the barrier from the lowest earlier minimum on the surface to the saddle, in eV", "methods_and_checks": ["Plane-wave PAW DFT on slabs in the DFT code, with no zero-point terms. A learned potential proposed the structures, r²SCAN+rVV10 converged them, and any other method is a single point on those. This sort of step missed our check against measurements. Against 3 measured activation energies of hydrides' and HCl's sticking on Si(001) and Ge(001), with zero-point terms added and the lowest of our mechanisms for each, r²SCAN+rVV10 was off by 0.33 eV on average (98% of their mean size), and too low in each. On the same structures the error was 0.26 eV (77%) in HSE06-D3(BJ), 0.21 eV (62%) in rev-vdW-DF2, 0.19 eV (57%) in RPBE. An apparent activation energy of sticking is only a rough measure of the saddle's energy from the gas. RPBE has no dispersion term, so can put a state that dispersion binds, as it does a large adsorbed molecule, far too high. The methods' agreement is therefore also counted without it. A value “on a cluster” is a hybrid's on the slab, corrected to the named method on a cluster that is cut from it, and so isn't independent of that hybrid's."], "members": [{"member": "(001)-2×1, at the two atoms of one dimer (bare Ge and bare Ge)", "r²SCAN+rVV10": 0.54, "HSE06-D3(BJ)": 0.59, "rev-vdW-DF2": 0.62, "RPBE": 0.62, "ωB97M-V on a cluster": 0.78}, {"member": "(110), at two bonded surface atoms (bare Ge and bare Ge)", "r²SCAN+rVV10": 0.86, "HSE06-D3(BJ)": 0.9, "rev-vdW-DF2": 0.97, "RPBE": 1.01, "ωB97M-V on a cluster": 1.04}], "agreement": {"margin": 0.03, "all methods but RPBE and ωB97M-V on a cluster": {"on_each_member's_sign": {"agree": 2, "disagree": 0}, "on_each_pair's_order": {"agree": 1, "disagree": 0}}, "all methods": {"on_each_member's_sign": {"agree": 2, "disagree": 0}, "on_each_pair's_order": {"agree": 1, "disagree": 0}}, "HSE06-D3(BJ) against r²SCAN+rVV10": {"on_each_member's_sign": {"agree": 2, "disagree": 0}, "on_each_pair's_order": {"agree": 1, "disagree": 0}, "mean_difference": 0.045, "mean_absolute_difference_as_percent_of_the_mean_size": 6.4, "mean_absolute_difference_in_changes_between_members_as_percent_of_their_mean_size": 3.1}, "rev-vdW-DF2 against r²SCAN+rVV10": {"on_each_member's_sign": {"agree": 2, "disagree": 0}, "on_each_pair's_order": {"agree": 1, "disagree": 0}, "mean_difference": 0.095, "mean_absolute_difference_as_percent_of_the_mean_size": 13.6, "mean_absolute_difference_in_changes_between_members_as_percent_of_their_mean_size": 9.4}, "RPBE against r²SCAN+rVV10": {"on_each_member's_sign": {"agree": 2, "disagree": 0}, "on_each_pair's_order": {"agree": 1, "disagree": 0}, "mean_difference": 0.115, "mean_absolute_difference_as_percent_of_the_mean_size": 16.4, "mean_absolute_difference_in_changes_between_members_as_percent_of_their_mean_size": 21.9}, "ωB97M-V on a cluster against r²SCAN+rVV10": {"on_each_member's_sign": {"agree": 2, "disagree": 0}, "on_each_pair's_order": {"agree": 1, "disagree": 0}, "mean_difference": 0.21, "mean_absolute_difference_as_percent_of_the_mean_size": 30.0, "mean_absolute_difference_in_changes_between_members_as_percent_of_their_mean_size": 18.7}}}, {"quantity": "the largest rise on the whole way from the reactants to the products, any desorption included, in eV", "methods_and_checks": ["Plane-wave PAW DFT on slabs in the DFT code, with no zero-point terms. A learned potential proposed the structures, r²SCAN+rVV10 converged them, and any other method is a single point on those. This sort of step missed our check against measurements. Against 3 measured activation energies of hydrides' and HCl's sticking on Si(001) and Ge(001), with zero-point terms added and the lowest of our mechanisms for each, r²SCAN+rVV10 was off by 0.33 eV on average (98% of their mean size), and too low in each. On the same structures the error was 0.26 eV (77%) in HSE06-D3(BJ), 0.21 eV (62%) in rev-vdW-DF2, 0.19 eV (57%) in RPBE. An apparent activation energy of sticking is only a rough measure of the saddle's energy from the gas. RPBE has no dispersion term, so can put a state that dispersion binds, as it does a large adsorbed molecule, far too high. The methods' agreement is therefore also counted without it. A value “on a cluster” is a hybrid's on the slab, corrected to the named method on a cluster that is cut from it, and so isn't independent of that hybrid's."], "members": [{"member": "(001)-2×1, at the two atoms of one dimer (bare Ge and bare Ge)", "r²SCAN+rVV10": 0.54, "HSE06-D3(BJ)": 0.59, "rev-vdW-DF2": 0.62, "RPBE": 0.88, "ωB97M-V on a cluster": 0.78}, {"member": "(110), at two bonded surface atoms (bare Ge and bare Ge)", "r²SCAN+rVV10": 0.86, "HSE06-D3(BJ)": 0.9, "rev-vdW-DF2": 0.97, "RPBE": 1.31, "ωB97M-V on a cluster": 1.04}], "agreement": {"margin": 0.03, "all methods but RPBE and ωB97M-V on a cluster": {"on_each_member's_sign": {"agree": 2, "disagree": 0}, "on_each_pair's_order": {"agree": 1, "disagree": 0}}, "all methods": {"on_each_member's_sign": {"agree": 2, "disagree": 0}, "on_each_pair's_order": {"agree": 1, "disagree": 0}}, "HSE06-D3(BJ) against r²SCAN+rVV10": {"on_each_member's_sign": {"agree": 2, "disagree": 0}, "on_each_pair's_order": {"agree": 1, "disagree": 0}, "mean_difference": 0.045, "mean_absolute_difference_as_percent_of_the_mean_size": 6.4, "mean_absolute_difference_in_changes_between_members_as_percent_of_their_mean_size": 3.1}, "rev-vdW-DF2 against r²SCAN+rVV10": {"on_each_member's_sign": {"agree": 2, "disagree": 0}, "on_each_pair's_order": {"agree": 1, "disagree": 0}, "mean_difference": 0.095, "mean_absolute_difference_as_percent_of_the_mean_size": 13.6, "mean_absolute_difference_in_changes_between_members_as_percent_of_their_mean_size": 9.4}, "RPBE against r²SCAN+rVV10": {"on_each_member's_sign": {"agree": 2, "disagree": 0}, "on_each_pair's_order": {"agree": 1, "disagree": 0}, "mean_difference": 0.395, "mean_absolute_difference_as_percent_of_the_mean_size": 56.4, "mean_absolute_difference_in_changes_between_members_as_percent_of_their_mean_size": 34.4}, "ωB97M-V on a cluster against r²SCAN+rVV10": {"on_each_member's_sign": {"agree": 2, "disagree": 0}, "on_each_pair's_order": {"agree": 1, "disagree": 0}, "mean_difference": 0.21, "mean_absolute_difference_as_percent_of_the_mean_size": 30.0, "mean_absolute_difference_in_changes_between_members_as_percent_of_their_mean_size": 18.7}}}, {"quantity": "the saddle's energy from the gas, in eV", "methods_and_checks": ["Plane-wave PAW DFT on slabs in the DFT code, with no zero-point terms. A learned potential proposed the structures, r²SCAN+rVV10 converged them, and any other method is a single point on those. This sort of step missed our check against measurements. Against 3 measured activation energies of hydrides' and HCl's sticking on Si(001) and Ge(001), with zero-point terms added and the lowest of our mechanisms for each, r²SCAN+rVV10 was off by 0.33 eV on average (98% of their mean size), and too low in each. On the same structures the error was 0.26 eV (77%) in HSE06-D3(BJ), 0.21 eV (62%) in rev-vdW-DF2, 0.19 eV (57%) in RPBE. An apparent activation energy of sticking is only a rough measure of the saddle's energy from the gas. RPBE has no dispersion term, so can put a state that dispersion binds, as it does a large adsorbed molecule, far too high. The methods' agreement is therefore also counted without it. A value “on a cluster” is a hybrid's on the slab, corrected to the named method on a cluster that is cut from it, and so isn't independent of that hybrid's."], "members": [{"member": "(001)-2×1, at the two atoms of one dimer (bare Ge and bare Ge)", "r²SCAN+rVV10": 0.14, "HSE06-D3(BJ)": 0.02, "rev-vdW-DF2": 0.25, "RPBE": 0.88, "ωB97M-V on a cluster": 0.23}, {"member": "(110), at two bonded surface atoms (bare Ge and bare Ge)", "r²SCAN+rVV10": 0.47, "HSE06-D3(BJ)": 0.33, "rev-vdW-DF2": 0.62, "RPBE": 1.31, "ωB97M-V on a cluster": 0.54}], "agreement": {"margin": 0.03, "all methods but RPBE and ωB97M-V on a cluster": {"on_each_member's_sign": {"agree": 1, "disagree": 0, "too_close_to_tell": 1}, "on_each_pair's_order": {"agree": 1, "disagree": 0}}, "all methods": {"on_each_member's_sign": {"agree": 1, "disagree": 0, "too_close_to_tell": 1}, "on_each_pair's_order": {"agree": 1, "disagree": 0}}, "HSE06-D3(BJ) against r²SCAN+rVV10": {"on_each_member's_sign": {"agree": 1, "disagree": 0, "too_close_to_tell": 1}, "on_each_pair's_order": {"agree": 1, "disagree": 0}, "mean_difference": -0.13, "mean_absolute_difference_as_percent_of_the_mean_size": 42.6, "mean_absolute_difference_in_changes_between_members_as_percent_of_their_mean_size": 6.1}, "rev-vdW-DF2 against r²SCAN+rVV10": {"on_each_member's_sign": {"agree": 2, "disagree": 0}, "on_each_pair's_order": {"agree": 1, "disagree": 0}, "mean_difference": 0.13, "mean_absolute_difference_as_percent_of_the_mean_size": 42.6, "mean_absolute_difference_in_changes_between_members_as_percent_of_their_mean_size": 12.1}, "RPBE against r²SCAN+rVV10": {"on_each_member's_sign": {"agree": 2, "disagree": 0}, "on_each_pair's_order": {"agree": 1, "disagree": 0}, "mean_difference": 0.79, "mean_absolute_difference_as_percent_of_the_mean_size": 259.0, "mean_absolute_difference_in_changes_between_members_as_percent_of_their_mean_size": 30.3}, "ωB97M-V on a cluster against r²SCAN+rVV10": {"on_each_member's_sign": {"agree": 2, "disagree": 0}, "on_each_pair's_order": {"agree": 1, "disagree": 0}, "mean_difference": 0.08, "mean_absolute_difference_as_percent_of_the_mean_size": 26.2, "mean_absolute_difference_in_changes_between_members_as_percent_of_their_mean_size": 6.1}}}, {"quantity": "the adsorption energy, in eV", "methods_and_checks": ["Plane-wave PAW DFT on slabs in the DFT code, with no zero-point terms. A learned potential proposed the structures, r²SCAN+rVV10 converged them, and any other method is a single point on those. This sort of step missed our check against measurements. Against 3 measured activation energies of hydrides' and HCl's sticking on Si(001) and Ge(001), with zero-point terms added and the lowest of our mechanisms for each, r²SCAN+rVV10 was off by 0.33 eV on average (98% of their mean size), and too low in each. On the same structures the error was 0.26 eV (77%) in HSE06-D3(BJ), 0.21 eV (62%) in rev-vdW-DF2, 0.19 eV (57%) in RPBE. An apparent activation energy of sticking is only a rough measure of the saddle's energy from the gas. RPBE has no dispersion term, so can put a state that dispersion binds, as it does a large adsorbed molecule, far too high. The methods' agreement is therefore also counted without it. A value “on a cluster” is a hybrid's on the slab, corrected to the named method on a cluster that is cut from it, and so isn't independent of that hybrid's."], "members": [{"member": "(001)-2×1, at the two atoms of one dimer (bare Ge and bare Ge)", "r²SCAN+rVV10": -0.41, "HSE06-D3(BJ)": -0.57, "rev-vdW-DF2": -0.37, "RPBE": 0.26, "ωB97M-V on a cluster": -0.55}, {"member": "(110), at two bonded surface atoms (bare Ge and bare Ge)", "r²SCAN+rVV10": -0.39, "HSE06-D3(BJ)": -0.57, "rev-vdW-DF2": -0.36, "RPBE": 0.3, "ωB97M-V on a cluster": -0.51}], "agreement": {"margin": 0.03, "all methods but RPBE and ωB97M-V on a cluster": {"on_each_member's_sign": {"agree": 2, "disagree": 0}, "on_each_pair's_order": {"agree": 0, "disagree": 0, "too_close_to_tell": 1}}, "all methods": {"on_each_member's_sign": {"agree": 0, "disagree": 2}, "on_each_pair's_order": {"agree": 0, "disagree": 0, "too_close_to_tell": 1}}, "HSE06-D3(BJ) against r²SCAN+rVV10": {"on_each_member's_sign": {"agree": 2, "disagree": 0}, "on_each_pair's_order": {"agree": 0, "disagree": 0, "too_close_to_tell": 1}, "mean_difference": -0.17, "mean_absolute_difference_as_percent_of_the_mean_size": 42.5, "mean_absolute_difference_in_changes_between_members_as_percent_of_their_mean_size": null}, "rev-vdW-DF2 against r²SCAN+rVV10": {"on_each_member's_sign": {"agree": 2, "disagree": 0}, "on_each_pair's_order": {"agree": 0, "disagree": 0, "too_close_to_tell": 1}, "mean_difference": 0.035, "mean_absolute_difference_as_percent_of_the_mean_size": 8.8, "mean_absolute_difference_in_changes_between_members_as_percent_of_their_mean_size": null}, "RPBE against r²SCAN+rVV10": {"on_each_member's_sign": {"agree": 0, "disagree": 2}, "on_each_pair's_order": {"agree": 0, "disagree": 0, "too_close_to_tell": 1}, "mean_difference": 0.68, "mean_absolute_difference_as_percent_of_the_mean_size": 170.0, "mean_absolute_difference_in_changes_between_members_as_percent_of_their_mean_size": null}, "ωB97M-V on a cluster against r²SCAN+rVV10": {"on_each_member's_sign": {"agree": 2, "disagree": 0}, "on_each_pair's_order": {"agree": 0, "disagree": 0, "too_close_to_tell": 1}, "mean_difference": -0.13, "mean_absolute_difference_as_percent_of_the_mean_size": 32.5, "mean_absolute_difference_in_changes_between_members_as_percent_of_their_mean_size": null}}}, {"quantity": "the reaction energy, in eV", "methods_and_checks": ["Plane-wave PAW DFT on slabs in the DFT code, with no zero-point terms. A learned potential proposed the structures, r²SCAN+rVV10 converged them, and any other method is a single point on those. This sort of step missed our check against measurements. Against 3 measured activation energies of hydrides' and HCl's sticking on Si(001) and Ge(001), with zero-point terms added and the lowest of our mechanisms for each, r²SCAN+rVV10 was off by 0.33 eV on average (98% of their mean size), and too low in each. On the same structures the error was 0.26 eV (77%) in HSE06-D3(BJ), 0.21 eV (62%) in rev-vdW-DF2, 0.19 eV (57%) in RPBE. An apparent activation energy of sticking is only a rough measure of the saddle's energy from the gas. RPBE has no dispersion term, so can put a state that dispersion binds, as it does a large adsorbed molecule, far too high. The methods' agreement is therefore also counted without it. A value “on a cluster” is a hybrid's on the slab, corrected to the named method on a cluster that is cut from it, and so isn't independent of that hybrid's."], "members": [{"member": "(001)-2×1, at the two atoms of one dimer (bare Ge and bare Ge)", "r²SCAN+rVV10": -1.9, "HSE06-D3(BJ)": -2.09, "rev-vdW-DF2": -1.51, "RPBE": -0.81, "ωB97M-V on a cluster": -2.05}, {"member": "(110), at two bonded surface atoms (bare Ge and bare Ge)", "r²SCAN+rVV10": -1.59, "HSE06-D3(BJ)": -1.79, "rev-vdW-DF2": -1.21, "RPBE": -0.45, "ωB97M-V on a cluster": -1.73}], "agreement": {"margin": 0.03, "all methods but RPBE and ωB97M-V on a cluster": {"on_each_member's_sign": {"agree": 2, "disagree": 0}, "on_each_pair's_order": {"agree": 1, "disagree": 0}}, "all methods": {"on_each_member's_sign": {"agree": 2, "disagree": 0}, "on_each_pair's_order": {"agree": 1, "disagree": 0}}, "HSE06-D3(BJ) against r²SCAN+rVV10": {"on_each_member's_sign": {"agree": 2, "disagree": 0}, "on_each_pair's_order": {"agree": 1, "disagree": 0}, "mean_difference": -0.195, "mean_absolute_difference_as_percent_of_the_mean_size": 11.2, "mean_absolute_difference_in_changes_between_members_as_percent_of_their_mean_size": 3.2}, "rev-vdW-DF2 against r²SCAN+rVV10": {"on_each_member's_sign": {"agree": 2, "disagree": 0}, "on_each_pair's_order": {"agree": 1, "disagree": 0}, "mean_difference": 0.385, "mean_absolute_difference_as_percent_of_the_mean_size": 22.1, "mean_absolute_difference_in_changes_between_members_as_percent_of_their_mean_size": 3.2}, "RPBE against r²SCAN+rVV10": {"on_each_member's_sign": {"agree": 2, "disagree": 0}, "on_each_pair's_order": {"agree": 1, "disagree": 0}, "mean_difference": 1.11, "mean_absolute_difference_as_percent_of_the_mean_size": 63.9, "mean_absolute_difference_in_changes_between_members_as_percent_of_their_mean_size": 16.1}, "ωB97M-V on a cluster against r²SCAN+rVV10": {"on_each_member's_sign": {"agree": 2, "disagree": 0}, "on_each_pair's_order": {"agree": 1, "disagree": 0}, "mean_difference": -0.145, "mean_absolute_difference_as_percent_of_the_mean_size": 8.3, "mean_absolute_difference_in_changes_between_members_as_percent_of_their_mean_size": 3.2}}}]}